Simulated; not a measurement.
{"formula": "CaZn2As2", "space_group": "P-3m1", "property": "point defect", "of": {"defect": "C on As's site"}, "method": {"name": "r²SCAN supercell at one k-point, searched from several starting structures in PBEsol, corrected for its size, and set against HSE06's band edges", "program": "VASP 6.6.1, with our DFT code for the band edges and the permittivity, and pydefect 0.10.1 for the correction", "known_error": "Twenty-four acceptors' levels were 0.26 eV from measured ones on average, and mostly too deep; formation energies were 0.5 eV off for Schottky and Frenkel pairs, nearly all in halides, and a like calculation of neutral oxygen vacancies was 0.8 eV off."}, "notes": ["Charges from +1 to −1 were calculated, in a supercell of 50 atoms whose images lie 10.0 Å apart. There, at one mean-value k-point, away from Γ, VASP relaxed eight defect structures with PBEsol, and then, with r²SCAN, the best at each charge that the defect held. A relaxation stops, often at its first step in the second functional, once it is predicted to gain under 4 meV more in the first or 8 meV in the second, and that gain is counted. One that runs out of steps may have up to 50 meV left. The size correction (after Kumagai and Oba) uses a static permittivity of 18 to 21 by axis.", "Only the nearest neighbours are listed, so longer bonds may be left out."], "values": {"host_band_gap_eV": 1.28, "stable_charges": [0, -1], "transition_levels": [{"charges": "0/-1", "above_valence_band_eV": 0.01, "below_conduction_band_eV": 1.27, "kind": "shallow acceptor"}], "formation_energy_with_fermi_level_at_valence_band_top_eV": {"0": 2.65, "-1": 2.66}, "formation_energy_with_fermi_level_in_mid_gap_eV": 2.02, "growth_for_these_energies": {"favours_the_defect": "most", "chemical_potentials_from_elements_at_0_K_eV": {"C": 0.0, "As": -1.02}, "in_equilibrium_with": ["elemental C", "solid Ca₄Zn₅₁ from the Materials Project", "solid Ca₂ZnAs₂ (structure by analogy)"]}}, "structure": {"cell": {"a": 4.146, "c": 6.99}, "sites": [["Ca", "1a", 0, 0, 0], ["Zn", "2d", "1/3", "2/3", 0.3691], ["As", "2d", "1/3", "2/3", 0.7404]], "relaxed_in": "r²SCAN", "starting_structure": "a measured one from the Crystallography Open Database"}, "ground_state": {"method": "r²SCAN", "program": "our DFT code", "energy_above_hull_meV_per_atom": 0, "magnetic_order": "none"}, "notes_on_the_results": {"notes": ["Aligned by the mean electrostatic potential, HSE06's valence-band top lies 0.18 eV below r²SCAN's, and its conduction-band bottom 0.24 eV above r²SCAN's, whose gap is 0.87 eV with the supercell's settings. Unless it is said below, a deep level stays put while those edges move, so its depth changes by that edge's shift.", "The level (0/−1) is shallow: no deeper state of its hole was found by a search that began in PBEsol, and a hydrogen-like model with a calculated band mass of 0.39 free-electron masses binds it by roughly 0.015 eV.", "At a charge of −1, it has 4 Zn at 2.09 to 2.36 Å and 3 Ca at 2.79 to 2.86 Å, where As had 4 Zn at 2.51 to 2.60 Å and 3 Ca at 3.00 Å.", "The remaining notes are on the crystal's structure and ground state.", "At its size, the gap in r²SCAN is typically 20 to 40% too narrow, by our tests, and can be under half the real one."]}, "run_times": {"this_property": ["Our DFT code, r²SCAN single point (5 atoms, 144 k-points): 6 s on 4 vCPUs (AMD EPYC).", "Our DFT code, HSE06 single point with band energies (5 atoms, 196 k-points, bands at 1 k-point): 22 s on 16 vCPUs (AMD EPYC).", "Our DFT code, r²SCAN single point with band energies (5 atoms, 240 k-points, bands at 4 k-points): 5 s on 4 vCPUs (AMD EPYC).", "Our DFT code, r²SCAN DFPT Γ-point phonons, permittivity and Born charges with their ground state (5 atoms, 243 k-points, 1,125-point k-mesh for the density and further k-points of its own for the field's response): 39 s on 16 vCPUs (AMD EPYC).", "pydefect, finite-size charge corrections, 7 runs: 2 s each on 4 vCPUs (AMD EPYC), summing to 14 s.", "Its runs, timed or not, include those on the perfect crystal, and any on an element, but not those behind its hull of competing phases."]}}